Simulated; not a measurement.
{"formula": "K5Bi2F12", "space_group": "C2/m", "property": "band gap", "method": {"name": "HSE06, without phonons or spin–orbit coupling", "program": "dft", "known_error": "We have no test on such magnets, and in our tests on 44 magnetic insulators of 3d metals HSE06 missed the measured gap by 0.7 eV on average."}, "notes": ["The least direct gap is taken within one spin.", "Spin–orbit coupling, which is left out, may narrow or close this gap.", "In our tests on 266 insulators with bismuth, it took 0.45 eV off the gap in the median, and up to 1.7.", "HSE06's band edges were sought on its k-mesh, at points where the ground state's bands lie at or near their edges, and where its own levels pointed to a narrower gap. So a place that symmetry doesn't fix is usually taken from those bands, and is only rough.", "HSE06 with spin–orbit coupling isn't set up here for magnets.", "Coordinates of k are in the reciprocal axes of the conventional cell.", "The remaining notes are on the crystal's structure and ground state.", "Without a U, r²SCAN can turn an insulating oxide or halide with moments into a metal.", "r²SCAN can give a metal moments that are too large, or that the real one lacks, and can choose the wrong order."], "caution": "The crystal's structure or ground state is in some doubt; see the notes after the results.", "structure": {"cell": {"a": 13.117, "b": 8.11, "c": 6.528, "beta": 100.15}, "sites": [["K", "2a", 0, 0, 0], ["K", "4i", 0.2417, 0, 0.4773], ["K", "4i", 0.3587, 0, 0.979], ["Bi", "4h", 0, 0.2515, 0.5], ["F", "4i", 0.073, 0, 0.6494], ["F", "4i", 0.4636, 0, 0.6682], ["F", "8j", 0.1036, 0.2017, 0.2663], ["F", "8j", 0.1485, 0.3063, 0.7137]], "relaxed_in": "r²SCAN", "starting_structure": "a calculated one from the Alexandria database"}, "values": {"band_gap_eV": 0.14, "gap_type": "indirect", "valence_top_at": "near k = (0, 0.6, 0.5)", "conduction_bottom_at": "zone-boundary point k = (0.5, 0.5, 0)", "least_direct_gap_eV": 0.2, "least_direct_gap_at": "near k = (0.04, 0.59, 0.01)", "band_gap_with_spin_orbit_eV": null}, "ground_state": {"method": "r²SCAN", "program": "dft", "energy_above_hull_meV_per_atom": 74, "band_gap_eV": 0.0, "band_gap_with_spin_orbit_eV": 0.0, "magnetic_order": "ferromagnetic", "kind_of_order_is_decided_in_this_method": false}, "notes_on_the_results": {"notes": ["Both edges belong to the minority spin.", "The remaining notes are on the crystal's structure and ground state.", "The magnetic order is undecided, since no order with opposed spins was tried.", "By the formula's charges, its Bi has a partly filled s shell, so in the real crystal those ions may split into two valences, and have no moments. In our tests the lowest forms of BaBiO₃, SrBiO₃ and BiO₂ had two Bi sites and no moments."]}, "run_times": {"this_property": ["HSE06 single point with band energies, 5 runs (19 atoms, 50 k-points, spin-polarised): from 67 s to 2.7 min (both of those: bands at 15 k-points) on 16 vCPUs, summing to 9.7 min."]}}